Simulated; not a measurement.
{"material": "Ca on InAs(001)", "family": "semiconductors under one contact", "design": {"semiconductor": "InAs", "face": "(001)", "contact": "Ca"}, "name": "Ca on InAs(001)", "semiconductor": "InAs", "semiconductor_face": "(001)", "contact": "Ca", "contact_structure": "fcc", "contact_space_group": "Fm-3m", "spin": "none, so any magnetic order is left out", "terminating_element": null, "segregated_element": null, "method": "Periodic cells of alternating semiconductor and contact, each with two interfaces and its own orientation of the contact, which takes the strain. The learned potential PET-MAD chose each cell's endings and arrangement. Our DFT code then relaxed all but the semiconductor's middle in r²SCAN (PAW, 480 eV). A barrier joins r²SCAN's Fermi level to the bulk's HSE06 band edges through the electrostatic potential in that middle, with spin–orbit coupling in the valence edge. It and the interface energy are means of the cell's two interfaces. The interface energy is against the bulk semiconductor and the strained contact, whose strain energy is the learned potential's, at the chemical potentials given, which are in the middle of any range that is left free, and against the pure element for any added atoms. That with no reservoir has each cell at the potentials that favour it least, of those that the two crystals allow. A relaxation has settled once its forces are under 0.12 eV/Å and the next step promises under 0.03 eV, or once they are under 0.35 eV/Å and two steps have gained under 0.03 eV.", "check_against_measurements": {"summary": "The calculated electron barriers were compared with 84 published values, for cleanly laid metals and a few silicides on 16 semiconductors, and their difference between two semiconductors under one contact was 0.42 eV off (root mean square), or 0.38 eV without two partly finished cases. Diamond, SiC, GaN and ZnO were then set aside, as their barriers had been 0.6 to 1.2 eV off in separate checks of changing the contact, and on the other eleven it was 0.30 eV off, against 0.58 eV for predicting none, with barriers that were 0.16 eV too low on average, and nearly 0.4 eV on ZnS, ZnTe and CdTe. The difference between two contacts on one III–V crystal was worse than predicting none, and so was that between two nitrides or other such compounds on Si or Ge. On Ge, counting a later comparison, six of the seven contacts that were calculated under 0.35 eV measure 0.49 to 0.60. The ordered alloys, InAs, GaSb, AlSb, AlP, BP, BAs, BeTe, CdSe, the polar faces of CdS, compound contacts on any of these but Si and Ge, hole barriers, interface energies and the effect of changing the face are unchecked.", "properties": {"electron barrier": {"bar": "missed, with an error in a change of 0.42 eV, against a bar of 0.40 and 1.50 for predicting no change, once two partly finished cases are counted", "least_change_taken_as_resolved": "0.45 eV"}}, "failed": {"a barrier's change between two contacts on one III–V crystal": "an error in a change of 0.22 eV, against a bar of 0.40 and 0.17 for predicting no change", "a barrier's change between two nitrides or other such compounds on Si or Ge": "an error in a change of 0.36 eV, against a bar of 0.40 and 0.26 for predicting no change"}}, "notes": ["arsenic's chemical potential is against its layers as r²SCAN relaxed them, which lie much further apart than in grey arsenic", "every interface is clean and at 0 K; the search lets the outer 3 to 4 Å of each crystal mix, which for a reactive metal can take up most or all of the contact, as that may be only 11 Å thick", "the search is short and can miss the lowest arrangement, and the barriers have no image lowering or band bending", "the k-mesh is shifted to leave out the zone's centre, so states at a band's very edge aren't sampled; a negative barrier means that the Fermi level lies in the band, and its size is rough", "VASP supplied the band edges' small steps from the k-mesh to the true extrema, and the spin–orbit shift"], "caution": "Some of these results are doubtful; see the notes after them.", "electron_barrier_eV": -0.82, "hole_barrier_eV": 1.06, "hse06_band_gap_eV": 0.25, "interface_energy_J_per_m2": -3.65, "interface_energy_with_no_reservoir_J_per_m2": -3.36, "values_are": "means over the cells", "cells_without_a_result": 0, "barrier_standard_error_eV": 0.13, "barrier_standard_error_is": "from the difference between a cell's two interfaces", "chemical_potentials_against_the_elements_eV": {"In": -0.39, "As": -0.39, "Ca": 0.0}, "cells": [{"contact_face": "(100)", "contact_strains_percent": [-1.9, -1.9], "area_angstrom2": 74.6, "formula": "As38Ca23In31", "electron_barrier_eV": -0.71, "hole_barrier_eV": 0.96, "interface_energy_J_per_m2": -3.81, "rough_electron_barriers_at_the_semiconductors_upper_and_lower_faces_from_the_field_in_its_middle_eV": [-0.94, -0.49], "depth_of_the_deepest_atom_whose_bonding_differs_from_the_bulks_angstrom": 4.5, "k_mesh": [4, 4, 1], "largest_force_eV_per_angstrom": 0.114, "relaxation_settled": true, "thickest_mixed_layer_angstrom": 8.6, "contact_atoms": 23, "contact_atoms_over_3.6_angstrom_from_the_semiconductors": 0, "structure_from_the_learned_potential": {"lattice_angstrom": [[8.638, 0.0, 0.0], [0.0, 8.638, 0.0], [1.195, -1.947, 36.063]], "species": ["As", "As", "As", "As", "Ca", "As", "Ca", "Ca", "Ca", "Ca", "In", "As", "In", "As", "Ca", "In", "As", "Ca", "Ca", "In", "In", "In", "In", "As", "As", "As", "As", "In", "In", "In", "In", "As", "As", "As", "As", "In", "In", "In", "In", "As", "As", "As", "As", "In", "In", "In", "In", "As", "As", "As", "As", "In", "In", "In", "In", "As", "As", "As", "As", "In", "In", "In", "In", "As", "As", "As", "As", "Ca", "Ca", "In", "In", "In", "Ca", "In", "Ca", "As", "Ca", "As", "As", "Ca", "As", "Ca", "Ca", "Ca", "Ca", "As", "As", "Ca", "Ca", "Ca", "Ca", "Ca"], "cartesian_positions_angstrom": [[3.576, 2.39, -19.823], [9.415, 6.548, -16.098], [5.683, 4.683, -15.589], [4.086, 8.904, -15.458], [2.713, 3.181, -14.81], [8.736, 1.957, -14.458], [8.295, 5.174, -13.793], [5.985, 2.414, -13.632], [1.756, 8.163, -13.637], [4.853, 6.238, -13.236], [7.165, 8.202, -12.599], [2.383, 4.917, -12.544], [4.44, 0.39, -11.386], [6.707, 4.569, -11.392], [9.205, 2.7, -11.449], [4.24, 3.38, -11.066], [9.07, 8.436, -10.821], [2.426, 6.454, -10.147], [6.734, 6.843, -9.414], [0.677, 4.294, -8.387], [3.905, 0.13, -8.496], [3.852, 4.138, -8.374], [0.982, 0.133, -8.197], [4.351, 6.442, -7.052], [4.321, 2.114, -6.815], [-0.03, 6.511, -6.995], [-0.011, 2.213, -6.908], [6.478, 2.16, -5.344], [6.478, 6.478, -5.344], [2.16, 2.16, -5.344], [2.16, 6.478, -5.344], [6.478, 4.319, -3.818], [6.478, 0.0, -3.818], [2.16, 4.319, -3.818], [2.16, 0.0, -3.818], [0.0, 0.0, -2.29], [0.0, 4.319, -2.29], [4.319, 0.0, -2.29], [4.319, 4.319, -2.29], [0.0, 2.16, -0.764], [0.0, 6.478, -0.764], [4.319, 2.16, -0.764], [4.319, 6.478, -0.764], [2.16, 6.478, 0.764], [2.16, 2.16, 0.764], [6.478, 6.478, 0.764], [6.478, 2.16, 0.764], [2.16, 0.0, 2.29], [2.16, 4.319, 2.29], [6.478, 0.0, 2.29], [6.478, 4.319, 2.29], [4.319, 4.319, 3.818], [4.319, 0.0, 3.818], [0.0, 4.319, 3.818], [0.0, 0.0, 3.818], [4.319, 6.478, 5.344], [4.319, 2.16, 5.344], [0.0, 6.478, 5.344], [0.0, 2.16, 5.344], [6.484, 2.156, 6.823], [6.549, 6.444, 6.837], [2.146, 2.35, 6.849], [2.097, 6.437, 6.87], [6.327, 0.006, 8.46], [2.312, 0.055, 8.365], [2.217, 4.369, 8.702], [6.32, 4.244, 8.51], [4.445, 6.425, 9.157], [4.288, 2.063, 9.506], [8.624, 0.732, 9.564], [-0.158, 3.909, 10.032], [-0.385, 6.857, 11.177], [6.711, 4.72, 13.096], [2.438, 7.931, 11.096], [2.355, 4.565, 12.148], [3.297, 1.745, 12.274], [0.406, 1.455, 12.593], [4.096, 5.328, 14.491], [7.626, 7.613, 13.757], [4.665, 8.087, 13.439], [0.217, 3.572, 14.694], [1.246, 6.302, 15.335], [3.088, 2.666, 15.267], [6.258, 6.497, 16.186], [7.545, 1.185, 15.696], [3.536, 10.254, 18.144], [-0.038, 7.817, 17.635], [6.168, 9.018, 18.812], [2.609, 7.454, 18.994], [-0.495, 6.084, 20.125], [4.66, 4.185, 19.236], [0.788, 1.999, 19.019]]}, "structure_relaxed_in_r2scan": {"lattice_angstrom": [[8.638, 0.0, 0.0], [0.0, 8.638, 0.0], [1.185, -1.838, 36.046]], "species": ["As", "As", "As", "As", "Ca", "As", "Ca", "Ca", "Ca", "Ca", "In", "As", "In", "As", "Ca", "In", "As", "Ca", "Ca", "In", "In", "In", "In", "As", "As", "As", "As", "In", "In", "In", "In", "As", "As", "As", "As", "In", "In", "In", "In", "As", "As", "As", "As", "In", "In", "In", "In", "As", "As", "As", "As", "In", "In", "In", "In", "As", "As", "As", "As", "In", "In", "In", "In", "As", "As", "As", "As", "Ca", "Ca", "In", "In", "In", "Ca", "In", "Ca", "As", "Ca", "As", "As", "Ca", "As", "Ca", "Ca", "Ca", "Ca", "As", "As", "Ca", "Ca", "Ca", "Ca", "Ca"], "cartesian_positions_angstrom": [[3.03, 1.738, -19.659], [9.438, 6.527, -16.179], [5.622, 4.662, -15.669], [4.078, 8.886, -15.388], [2.656, 3.256, -14.869], [8.715, 1.994, -14.54], [8.27, 5.169, -13.859], [5.964, 2.409, -13.686], [1.687, 8.202, -13.587], [4.767, 6.251, -13.323], [7.084, 8.138, -12.574], [2.35, 4.859, -12.532], [4.345, 0.351, -11.465], [6.62, 4.609, -11.518], [9.116, 2.721, -11.442], [4.25, 3.347, -11.042], [8.973, 8.442, -10.793], [2.385, 6.492, -10.222], [6.777, 6.771, -9.449], [0.672, 4.32, -8.386], [3.967, 0.136, -8.515], [3.784, 4.172, -8.349], [1.024, 0.147, -8.197], [4.342, 6.461, -6.99], [4.326, 2.125, -6.806], [-0.019, 6.545, -6.948], [-0.001, 2.223, -6.887], [6.478, 2.16, -5.344], [6.478, 6.478, -5.344], [2.16, 2.16, -5.344], [2.16, 6.478, -5.344], [6.478, 4.319, -3.818], [6.478, 0.0, -3.818], [2.16, 4.319, -3.818], [2.16, 0.0, -3.818], [0.0, 0.0, -2.29], [0.0, 4.319, -2.29], [4.319, 0.0, -2.29], [4.319, 4.319, -2.29], [0.0, 2.16, -0.764], [0.0, 6.478, -0.764], [4.319, 2.16, -0.764], [4.319, 6.478, -0.764], [2.16, 6.478, 0.764], [2.16, 2.16, 0.764], [6.478, 6.478, 0.764], [6.478, 2.16, 0.764], [2.16, 0.0, 2.29], [2.16, 4.319, 2.29], [6.478, 0.0, 2.29], [6.478, 4.319, 2.29], [4.319, 4.319, 3.818], [4.319, 0.0, 3.818], [0.0, 4.319, 3.818], [0.0, 0.0, 3.818], [4.319, 6.478, 5.344], [4.319, 2.16, 5.344], [0.0, 6.478, 5.344], [0.0, 2.16, 5.344], [6.482, 2.169, 6.838], [6.531, 6.419, 6.858], [2.146, 2.301, 6.889], [2.117, 6.395, 6.91], [6.33, 0.003, 8.436], [2.352, -0.002, 8.394], [2.236, 4.335, 8.708], [6.336, 4.237, 8.52], [4.513, 6.431, 9.375], [4.271, 2.051, 9.54], [8.646, 0.836, 9.532], [-0.153, 3.934, 10.101], [-0.949, 7.046, 11.083], [6.768, 4.794, 13.074], [2.149, 7.842, 11.15], [2.319, 4.559, 12.257], [3.228, 1.649, 12.277], [0.316, 1.552, 12.638], [4.172, 5.243, 14.474], [7.692, 7.711, 13.81], [4.689, 7.964, 13.37], [0.15, 3.617, 14.82], [1.452, 6.5, 15.481], [2.988, 2.582, 15.257], [6.391, 6.423, 16.184], [7.257, 1.213, 15.704], [3.569, 10.393, 18.012], [-0.118, 7.984, 17.619], [6.068, 9.035, 18.806], [2.619, 7.56, 18.959], [-0.471, 6.218, 20.156], [4.681, 4.377, 19.138], [0.741, 2.094, 18.94]]}}, {"contact_face": "(311)", "contact_strains_percent": [3.4, -6.5], "area_angstrom2": 74.6, "formula": "As38Ca25In31", "electron_barrier_eV": -0.92, "hole_barrier_eV": 1.16, "interface_energy_J_per_m2": -3.49, "rough_electron_barriers_at_the_semiconductors_upper_and_lower_faces_from_the_field_in_its_middle_eV": [-0.79, -1.04], "depth_of_the_deepest_atom_whose_bonding_differs_from_the_bulks_angstrom": 4.6, "k_mesh": [4, 4, 1], "largest_force_eV_per_angstrom": 0.067, "relaxation_settled": true, "thickest_mixed_layer_angstrom": 8.9, "contact_atoms": 25, "contact_atoms_over_3.6_angstrom_from_the_semiconductors": 0, "structure_from_the_learned_potential": {"lattice_angstrom": [[8.638, 0.0, 0.0], [0.0, 8.638, 0.0], [-0.356, 3.167, 36.906]], "species": ["As", "As", "As", "Ca", "Ca", "As", "As", "In", "Ca", "Ca", "In", "In", "Ca", "Ca", "As", "As", "As", "As", "In", "In", "In", "In", "As", "As", "As", "As", "In", "In", "In", "In", "As", "As", "As", "As", "In", "In", "In", "In", "As", "As", "As", "As", "In", "In", "In", "In", "As", "As", "As", "As", "In", "In", "In", "In", "As", "As", "As", "As", "In", "In", "In", "In", "As", "As", "As", "As", "Ca", "Ca", "In", "In", "In", "Ca", "In", "Ca", "Ca", "As", "Ca", "Ca", "As", "As", "Ca", "Ca", "Ca", "As", "As", "Ca", "Ca", "Ca", "Ca", "Ca", "Ca", "Ca", "Ca", "Ca"], "cartesian_positions_angstrom": [[4.27, 0.636, -17.105], [8.706, 2.564, -15.646], [5.504, 5.424, -15.459], [3.279, 7.328, -14.757], [6.733, 3.543, -13.567], [4.628, 1.178, -13.475], [0.27, 7.117, -13.667], [1.756, 4.682, -13.156], [1.438, 1.195, -12.933], [6.079, 7.3, -12.524], [3.391, 6.535, -11.207], [7.715, 1.931, -11.059], [4.3, 2.082, -10.71], [0.115, 6.526, -10.631], [6.456, 4.384, -10.363], [2.099, 4.229, -10.228], [2.125, 0.073, -10.05], [6.472, 8.5, -9.875], [4.327, 4.485, -8.541], [8.573, 4.165, -8.51], [4.25, 8.582, -8.294], [0.02, 0.04, -8.265], [4.315, 6.453, -6.851], [4.32, 2.247, -6.981], [0.006, 6.378, -6.958], [-0.001, 2.18, -6.845], [6.478, 2.16, -5.344], [6.478, 6.478, -5.344], [2.16, 2.16, -5.344], [2.16, 6.478, -5.344], [6.478, 4.319, -3.818], [6.478, 0.0, -3.818], [2.16, 4.319, -3.818], [2.16, 0.0, -3.818], [0.0, 0.0, -2.29], [0.0, 4.319, -2.29], [4.319, 0.0, -2.29], [4.319, 4.319, -2.29], [0.0, 2.16, -0.764], [0.0, 6.478, -0.764], [4.319, 2.16, -0.764], [4.319, 6.478, -0.764], [2.16, 6.478, 0.764], [2.16, 2.16, 0.764], [6.478, 6.478, 0.764], [6.478, 2.16, 0.764], [2.16, 0.0, 2.29], [2.16, 4.319, 2.29], [6.478, 0.0, 2.29], [6.478, 4.319, 2.29], [4.319, 4.319, 3.818], [4.319, 0.0, 3.818], [0.0, 4.319, 3.818], [0.0, 0.0, 3.818], [4.319, 6.478, 5.344], [4.319, 2.16, 5.344], [0.0, 6.478, 5.344], [0.0, 2.16, 5.344], [6.558, 2.098, 6.837], [6.494, 6.534, 6.824], [2.075, 2.13, 6.877], [2.147, 6.536, 6.86], [6.301, 8.6, 8.549], [2.184, 4.36, 8.515], [2.242, 8.61, 8.618], [6.304, 4.344, 8.408], [4.355, 2.234, 9.02], [4.352, 6.336, 9.455], [-0.14, 4.932, 9.765], [8.475, 8.174, 10.042], [2.808, 3.836, 11.402], [2.477, 0.444, 11.54], [8.763, 2.734, 11.74], [5.866, 3.87, 12.266], [8.897, 5.96, 12.678], [5.986, 6.83, 13.091], [3.445, 5.761, 13.884], [7.674, 0.476, 13.459], [1.781, -0.438, 14.21], [4.983, 3.009, 15.086], [1.958, 2.523, 14.491], [4.585, 8.641, 15.32], [6.724, 5.639, 15.639], [0.761, 4.52, 16.313], [6.793, 8.195, 17.341], [9.675, 7.477, 16.951], [3.561, 4.516, 17.127], [7.285, 2.404, 17.044], [9.588, 3.935, 19.349], [4.336, 0.969, 18.896], [6.031, 6.237, 19.418], [8.116, 0.14, 20.594], [2.992, 6.269, 21.452], [6.417, 3.295, 21.396]]}, "structure_relaxed_in_r2scan": {"lattice_angstrom": [[8.638, 0.0, 0.0], [0.0, 8.638, 0.0], [-0.396, 2.555, 36.751]], "species": ["As", "As", "As", "Ca", "Ca", "As", "As", "In", "Ca", "Ca", "In", "In", "Ca", "Ca", "As", "As", "As", "As", "In", "In", "In", "In", "As", "As", "As", "As", "In", "In", "In", "In", "As", "As", "As", "As", "In", "In", "In", "In", "As", "As", "As", "As", "In", "In", "In", "In", "As", "As", "As", "As", "In", "In", "In", "In", "As", "As", "As", "As", "In", "In", "In", "In", "As", "As", "As", "As", "Ca", "Ca", "In", "In", "In", "Ca", "In", "Ca", "Ca", "As", "Ca", "Ca", "As", "As", "Ca", "Ca", "Ca", "As", "As", "Ca", "Ca", "Ca", "Ca", "Ca", "Ca", "Ca", "Ca", "Ca"], "cartesian_positions_angstrom": [[3.965, 1.525, -16.778], [8.768, 3.678, -15.391], [5.43, 6.136, -15.424], [3.261, 8.049, -14.659], [6.533, 4.192, -13.354], [4.804, 1.751, -13.273], [0.368, 8.402, -14.569], [0.716, 5.819, -13.476], [1.359, 1.977, -12.824], [6.383, 7.678, -12.859], [3.301, 6.159, -11.784], [7.288, 1.91, -11.303], [4.173, 1.987, -10.5], [0.049, 6.28, -10.489], [6.448, 4.247, -10.075], [2.18, 4.116, -10.153], [2.156, -0.174, -10.208], [6.506, 8.371, -9.919], [4.272, 4.322, -8.429], [8.631, 4.017, -8.431], [4.222, 8.341, -8.414], [0.094, -0.012, -8.4], [4.312, 6.343, -6.8], [4.313, 2.041, -6.955], [0.015, 6.343, -6.944], [0.013, 2.03, -6.8], [6.478, 2.16, -5.344], [6.478, 6.478, -5.344], [2.16, 2.16, -5.344], [2.16, 6.478, -5.344], [6.478, 4.319, -3.818], [6.478, 0.0, -3.818], [2.16, 4.319, -3.818], [2.16, 0.0, -3.818], [0.0, 0.0, -2.29], [0.0, 4.319, -2.29], [4.319, 0.0, -2.29], [4.319, 4.319, -2.29], [0.0, 2.16, -0.764], [0.0, 6.478, -0.764], [4.319, 2.16, -0.764], [4.319, 6.478, -0.764], [2.16, 6.478, 0.764], [2.16, 2.16, 0.764], [6.478, 6.478, 0.764], [6.478, 2.16, 0.764], [2.16, 0.0, 2.29], [2.16, 4.319, 2.29], [6.478, 0.0, 2.29], [6.478, 4.319, 2.29], [4.319, 4.319, 3.818], [4.319, 0.0, 3.818], [0.0, 4.319, 3.818], [0.0, 0.0, 3.818], [4.319, 6.478, 5.344], [4.319, 2.16, 5.344], [0.0, 6.478, 5.344], [0.0, 2.16, 5.344], [6.56, 2.084, 6.87], [6.489, 6.489, 6.865], [2.078, 2.114, 6.912], [2.155, 6.516, 6.902], [6.329, 8.57, 8.546], [2.213, 4.339, 8.476], [2.226, 8.597, 8.625], [6.341, 4.307, 8.436], [4.376, 2.202, 9.097], [4.388, 6.32, 9.581], [-0.092, 4.938, 9.822], [8.446, 8.079, 10.127], [2.83, 3.875, 11.412], [2.377, 0.496, 11.574], [8.821, 2.877, 11.921], [5.879, 3.914, 12.369], [8.86, 6.015, 12.768], [5.946, 6.83, 13.151], [3.386, 5.741, 14.043], [7.659, 0.48, 13.405], [1.782, -0.409, 14.202], [4.943, 3.02, 15.101], [1.982, 2.501, 14.607], [4.591, 8.647, 15.369], [6.687, 5.772, 15.778], [0.789, 4.686, 16.177], [6.896, 8.402, 17.317], [9.79, 7.574, 16.951], [3.492, 4.466, 17.21], [7.403, 2.552, 16.808], [9.349, 4.052, 19.548], [4.362, 1.32, 18.795], [5.706, 6.508, 19.238], [7.892, 0.378, 20.136], [2.796, 6.592, 21.444], [6.19, 3.663, 21.177]]}}], "notes_on_the_results": {"notes": ["in cells 1 and 2 the two interfaces together are rich in the semiconductor's anions, as the search could choose among a face's endings and add atoms; a real contact with fewer to draw on could have another barrier", "in cells 1 and 2 none of the contact's atoms is clear of the semiconductor's, so the Fermi level is the reacted layer's, which needn't be a metal", "at electron barriers under 0.11 eV the Fermi level is inside r²SCAN's own conduction band, whose electrons may hold the barrier up", "in all of its cells the two crystals have mixed, so the interface isn't abrupt: the barrier there is that of the mixed layer found, and not of the contact's own crystal and face, and the interface energy includes the heat of that reaction, as far as this thin cell and short search let it go", "the search could add or remove atoms at the chemical potentials given, as if from a reservoir, and the interface energy includes what that gained; had the two crystals been their only source, with pure elements left over, the same cells would give −3.36 J/m², or less if those elements reacted in turn", "in cell 2 the thin contact has sheared, changed its structure or lost its order, as most atoms in its middle have left its crystal's sites, and the interface energy includes what that gained"]}, "run_times": ["structure search with the learned potential PET-MAD, 2 runs (92 to 94 atoms): 531 to 590 s each on 16 vCPUs (AMD EPYC).", "r²SCAN relaxation in our DFT code, 2 runs (92 to 94 atoms): 263 to 269 s each on 16 vCPUs (AMD EPYC, Intel Xeon).", "r²SCAN single point in our DFT code (92 atoms): 551 s on 16 vCPUs (AMD EPYC).", "r²SCAN single point in our DFT code (94 atoms): 197 s on 16 vCPUs (AMD EPYC)."]}